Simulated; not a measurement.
{"material": "amorphous Si₆₇N₃₃ at 2.327 g/cm³", "family": "covalent amorphous films", "design": {"base": "Si", "second": "N", "second_percent": 33, "third": null, "third_percent": 0, "fourth": null, "fourth_percent": 0, "packing": 88}, "nominal_atomic_percent": {"N": 33.0, "Si": 67.0}, "method": "One cell of this glass, which learned potentials quenched from the melt and DFT then relaxed. One cell's values scatter about the glass's. Springs hindered gas molecules from forming while it was hot, and where there is Si they also hinder any O from bonding to C or H. The density is an input. So fast a quench leaves far more dangling bonds than a real film has, and the composition may really crystallise or unmix. VASP then calculated the cells in r²SCAN+rVV10 at one k-point, without spin. A cell counts as relaxed if no force is over 0.15 eV/Å. A learned potential proposes how the ions follow a strain or a field, and directions in which it slides are pinned. That can leave one cell's modulus a fifth too high. The moduli are Voigt's averages, an upper bound. Neighbours are counted within 0.4 Å of the sum of their covalent radii but not across four-membered rings, and their means are over the atoms other than hydrogen. The mean bond length averages each kind of bond's median, and leaves out bonds to hydrogen. The formation energy is from the elements' crystals and molecules, whose runs had their own cutoff and k-meshes, with no correction. The electrons' responses are plain r²SCAN's. The spectrum is of independent electrons on a finer mesh, with the empty bands raised by HSE06's shift. The index is at 633 nm, from ε∞ in a finite field, with that spectrum's dispersion. A defect's absorption can pull a cell's index below √ε∞.", "check_against_measurements": {"summary": "Against measurements on deposited films, at their measured densities, this method's mean error, and its root-mean-square error in a change, were: Young's modulus 15% high and 31% (9 cases, and 4 with no value); index 31% high and 76% (10 cases, and 7 with no value); dielectric constant κ 4% low and 23% (13 cases, and 1 with no value). Over amorphous materials of all sorts, they were 1% high and 2% for 50 bond lengths, and 1% high and 13% for 53 coordination numbers. The index did no better than predicting no change. No formation energy or thermal conductivity was compared.", "properties": {"Young's modulus": {"bar": "missed, with an error in a change of 31%, against a bar of 22% and 143% for predicting no change", "least_change_taken_as_resolved": "37%"}, "dielectric constant κ": {"bar": "missed, with an error in a change of 23%, against a bar of 15% and 40% for predicting no change", "least_change_taken_as_resolved": "27%"}, "mean bond length": {"bar": "missed, with an error in a change of 2.7% among films, against a bar of 2% and 22% for predicting no change", "least_change_taken_as_resolved": "4%"}, "mean coordination number": {"bar": "missed, with an error in a change of 13% (15% among films), against a bar of 10% and 69% for predicting no change", "least_change_taken_as_resolved": "17%"}}, "failed": {"refractive index": "an error in a change of 76%, against a bar of 3.5% and 18% for predicting no change"}}, "atoms_in_the_cell": {"N": 34, "Si": 69}, "density_g_per_cm3": 2.327, "youngs_modulus_gpa": 145.047, "mean_coordination": 3.553, "mean_bond_length_angstrom": 2.059, "formation_energy_ev_per_atom": -0.359, "pressure_gpa": -7.773, "bulk_modulus_gpa": 77.55, "shear_modulus_gpa": 61.033, "electronic_dielectric_constant": 10.059, "hse06_gap_between_levels_at_gamma_ev": 0.858, "failures": [], "structure_from_the_learned_potential": {"cubic_cell_side_angstrom": 11.988, "positions_angstrom": {"N": [[9.133, 10.122, 2.787], [7.662, 10.911, 0.494], [4.448, 8.911, 6.296], [5.664, 9.918, 4.014], [4.278, 9.367, 9.188], [4.01, 0.259, 3.719], [8.528, 10.013, 5.349], [1.872, 9.751, 7.296], [6.735, 8.679, 8.094], [6.57, 11.184, 9.81], [10.933, 2.456, 2.827], [8.312, 2.667, 3.114], [5.639, 2.468, 4.009], [11.703, 5.427, 2.087], [10.268, 7.514, 3.194], [1.595, 11.975, 5.374], [3.382, 7.219, 8.265], [9.915, 0.376, 4.489], [2.728, 5.619, 2.142], [3.667, 4.85, 4.572], [5.533, 5.735, 2.296], [2.73, 9.806, 4.06], [11.824, 2.246, 5.472], [8.887, 3.746, 10.604], [10.61, 4.785, 4.7], [6.811, 0.171, 2.818], [3.893, 7.602, 3.72], [8.639, 8.062, 0.819], [6.324, 3.81, 11.747], [7.536, 7.849, 3.438], [1.056, 7.4, 3.494], [11.507, 9.808, 4.642], [1.148, 4.145, 3.867], [6.757, 8.734, 10.839]], "Si": [[11.717, 4.427, 0.633], [1.506, 5.202, 11.18], [2.349, 9.101, 0.84], [5.298, 11.268, 2.978], [6.014, 9.548, 9.449], [5.999, 2.93, 5.701], [6.309, 11.649, 11.552], [3.752, 5.53, 8.122], [11.377, 1.58, 10.708], [8.135, 6.007, 7.141], [1.781, 7.606, 11.094], [11.902, 8.67, 10.032], [4.537, 4.698, 6.071], [3.218, 4.699, 0.689], [8.494, 8.148, 8.041], [0.874, 10.366, 8.667], [8.781, 6.725, 11.609], [3.724, 2.372, 1.038], [1.642, 4.455, 8.902], [6.008, 2.199, 0.508], [5.496, 5.301, 0.498], [7.169, 3.748, 10.183], [8.172, 9.392, 11.76], [2.43, 11.537, 3.891], [4.245, 9.08, 4.593], [1.476, 0.454, 10.0], [0.121, 10.022, 1.304], [9.847, 10.598, 4.363], [2.591, 3.439, 4.507], [4.041, 1.984, 3.38], [6.945, 6.14, 3.292], [10.495, 10.067, 11.275], [4.299, 10.799, 0.692], [8.883, 10.245, 7.094], [7.134, 9.109, 4.661], [6.333, 5.553, 8.921], [6.065, 8.248, 6.529], [0.751, 10.518, 5.974], [11.283, 5.222, 8.46], [2.462, 8.352, 3.049], [10.97, 11.347, 7.48], [7.825, 11.869, 8.735], [1.12, 0.132, 1.838], [2.7, 0.458, 0.147], [3.403, 8.882, 7.656], [1.42, 1.704, 5.988], [11.603, 3.387, 4.191], [8.898, 8.357, 2.504], [10.064, 11.874, 9.762], [8.527, 4.388, 2.434], [1.185, 5.675, 2.933], [10.336, 5.715, 3.175], [11.695, 8.53, 3.349], [10.035, 4.764, 6.412], [11.857, 2.133, 1.336], [6.388, 6.954, 10.861], [6.417, 5.978, 5.619], [6.775, 1.945, 2.792], [9.552, 1.411, 3.058], [10.225, 3.314, 9.473], [9.364, 4.519, 0.157], [8.272, 11.494, 2.033], [3.856, 7.76, 9.901], [9.292, 2.692, 7.316], [1.452, 2.113, 8.376], [7.136, 2.119, 8.027], [10.528, 1.165, 5.973], [4.05, 5.947, 3.226], [10.15, 7.171, 9.566]]}}, "structure_relaxed_by_dft": {"cubic_cell_side_angstrom": 11.988, "positions_angstrom": {"N": [[9.142, 10.135, 2.807], [7.671, 10.902, 0.5], [4.461, 8.924, 6.279], [5.662, 9.935, 3.998], [4.257, 9.385, 9.163], [3.994, 0.26, 3.691], [8.529, 10.014, 5.355], [1.858, 9.773, 7.251], [6.726, 8.655, 8.117], [6.59, 11.162, 9.826], [10.947, 2.459, 2.846], [8.315, 2.702, 3.149], [5.643, 2.399, 4.11], [11.697, 5.441, 2.077], [10.265, 7.527, 3.225], [1.6, 0.013, 5.353], [3.349, 7.256, 8.23], [9.915, 0.392, 4.513], [2.726, 5.623, 2.133], [3.664, 4.844, 4.562], [5.529, 5.746, 2.267], [2.728, 9.809, 4.026], [11.83, 2.257, 5.505], [8.863, 3.726, 10.602], [10.606, 4.794, 4.704], [6.822, 0.183, 2.816], [3.89, 7.604, 3.709], [8.652, 8.056, 0.831], [6.293, 3.782, 11.71], [7.528, 7.869, 3.429], [1.064, 7.398, 3.491], [11.528, 9.822, 4.682], [1.143, 4.153, 3.854], [6.747, 8.723, 10.866]], "Si": [[11.691, 4.433, 0.626], [1.485, 5.199, 11.159], [2.332, 9.094, 0.815], [5.292, 11.278, 2.947], [5.987, 9.527, 9.471], [5.71, 2.733, 5.858], [6.318, 11.651, 11.557], [3.717, 5.569, 8.105], [11.325, 1.57, 10.791], [8.105, 5.975, 7.126], [1.769, 7.609, 11.057], [11.902, 8.663, 9.983], [4.542, 4.755, 6.058], [3.198, 4.696, 0.682], [8.482, 8.116, 8.052], [0.88, 10.382, 8.645], [8.776, 6.709, 11.619], [3.699, 2.376, 1.039], [1.686, 4.39, 8.898], [5.976, 2.213, 0.534], [5.48, 5.305, 0.458], [7.149, 3.759, 10.149], [8.178, 9.38, 11.757], [2.412, 11.54, 3.853], [4.244, 9.086, 4.579], [1.421, 0.561, 9.954], [0.107, 10.003, 1.304], [9.856, 10.615, 4.381], [2.571, 3.426, 4.505], [4.028, 1.991, 3.396], [6.93, 6.158, 3.282], [10.498, 10.014, 11.257], [4.289, 10.809, 0.664], [8.874, 10.213, 7.094], [7.124, 9.124, 4.657], [6.33, 5.579, 8.923], [6.062, 8.231, 6.538], [0.773, 10.546, 5.959], [11.298, 5.2, 8.474], [2.468, 8.345, 3.02], [10.948, 11.355, 7.486], [7.816, 11.822, 8.713], [1.09, 0.109, 1.831], [2.658, 0.452, 0.128], [3.405, 8.901, 7.63], [1.465, 1.741, 6.018], [11.609, 3.402, 4.213], [8.906, 8.373, 2.512], [10.063, 11.868, 9.805], [8.528, 4.394, 2.441], [1.185, 5.677, 2.924], [10.334, 5.732, 3.172], [11.7, 8.53, 3.374], [10.039, 4.785, 6.416], [11.868, 2.139, 1.35], [6.409, 6.945, 10.872], [6.406, 6.018, 5.61], [6.772, 1.96, 2.831], [9.558, 1.428, 3.096], [10.235, 3.305, 9.509], [9.323, 4.505, 0.169], [8.281, 11.505, 2.038], [3.848, 7.766, 9.898], [9.303, 2.706, 7.314], [2.223, 2.079, 8.288], [7.149, 2.069, 8.003], [10.536, 1.178, 5.991], [4.051, 5.943, 3.218], [10.15, 7.15, 9.574]]}}, "run_times": ["melt and quenches on learned NEPs in LAMMPS, and an anneal on PET-MAD-S 1.6, 6 runs (97 to 103 atoms): 5,443 to 5,944 s each on 4 vCPUs (AMD EPYC).", "r²SCAN+rVV10 relaxation in VASP, 6 runs (97 to 103 atoms): 236 to 1,333 s each on 16 vCPUs (AMD EPYC).", "r²SCAN response to a field in VASP, with no result, 2 runs: 71 to 148 s each on 16 vCPUs (AMD EPYC).", "r²SCAN+rVV10 elastic constants in VASP, 6 runs (97 to 103 atoms): 792 to 1,561 s each on 16 vCPUs (AMD EPYC, Intel Xeon).", "HSE06 levels in VASP, 4 runs (97 to 103 atoms): 103 to 167 s each on 16 vCPUs (AMD EPYC, Intel Xeon).", "r²SCAN optical spectrum in VASP, 4 runs (97 to 103 atoms): 357 to 921 s each on 16 vCPUs (AMD EPYC, Intel Xeon).", "r²SCAN response to a field in VASP, 2 runs (103 atoms): 1,175 to 6,737 s each on 16 vCPUs (AMD EPYC).", "r²SCAN+rVV10 force constants in VASP (103 atoms): 985 s on 16 vCPUs (AMD EPYC).", "a step, with no result: 8,145 s on 16 vCPUs (AMD EPYC)."]}